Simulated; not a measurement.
{"formula": "Ba6ZnRu2O12", "space_group": "C2/m", "property": "refractive index and optical absorption", "method": {"name": "r²SCAN by independent particles, moved to HSE06's gap, without excitons, local fields, phonons or spin–orbit coupling", "program": "dft", "known_error": "We have no test on magnets, and in our tests on 54 other crystals with direct gaps over 1.2 eV, it missed the refractive index measured below the gap by 3% on average."}, "notes": ["In a magnet one shift for all transitions is crude, and those within an ion's own shell, which colour many such crystals, are missing.", "The onsets share the error of HSE06's gap. In our one test on a magnet of a 4d or 5d metal HSE06's gap was about 2 eV wider than the measured one, and in 44 magnetic insulators of 3d metals it missed by 0.7 eV on average.", "Coordinates of k are in the reciprocal axes of the conventional cell.", "The remaining notes are on the crystal's structure and ground state.", "r²SCAN can choose the wrong magnetic order, or give one to a crystal that really has none."], "caution": "The crystal's structure or ground state is in some doubt; see the notes after the results.", "values": {"refractive_index_at_long_wavelengths": 2.26, "electronic_permittivity": 5.11, "refractive_index_at_589_nm": 2.42, "refractive_index_at_589_nm_by_polarisation": {"perpendicular to the ab plane": 2.33, "along b": 2.46, "along a": 2.47}, "birefringence_at_long_wavelengths": 0.068, "birefringence_at_589_nm": 0.142, "abbe_number": 7.3, "onset_of_direct_absorption_at_1_per_μm_eV": 2.87, "onset_above_band_gap_eV": 0.12, "onset_of_direct_absorption_at_10_per_μm_eV": 2.92, "direct_absorption_at_589_nm_per_μm": 0, "efficiency_of_an_ideal_solar_cell_0.5_μm_thick_by_direct_absorption_percent": 6.2}, "structure": {"cell": {"a": 17.32, "b": 5.772, "c": 7.17, "beta": 113.69}, "sites": [["Ba", "4i", 0.1146, 0, 0.7084], ["Ba", "4i", 0.2102, 0, 0.2874], ["Ba", "4i", 0.4523, 0, 0.7168], ["Zn", "2a", 0, 0, 0], ["Ru", "4i", 0.3319, 0, 0.0011], ["O", "4e", 0.25, 0.25, 0], ["O", "4i", 0.0513, 0, 0.3056], ["O", "4i", 0.2804, 0, 0.6978], ["O", "4i", 0.3807, 0, 0.304], ["O", "8j", 0.0904, 0.2678, 0.9992]], "relaxed_in": "r²SCAN", "starting_structure": "a guess, made by putting other elements into another crystal's structure, and relaxing or resizing it with learned potentials"}, "ground_state": {"method": "r²SCAN", "program": "dft", "energy_above_hull_meV_per_atom": 0, "magnetic_order": "antiferromagnetic"}, "notes_on_the_results": {"notes": ["Every transition is moved up by 1.24 eV, which makes the least direct gap 2.76 eV, as in HSE06. That is also its band gap, to within 0.02 eV.", "The transition across r²SCAN's least direct gap, at the zone-boundary point k = (0, 0, 0.5), is forbidden or nearly so: its Kane energy 2|p|²/m is under 0.01 eV. No transition at that point up to 3.0 eV higher has a mean Kane energy of 1 eV.", "The polarisations' onsets lie close together: their spread, from where one reaches 1 per μm to where all do, is 0.02 eV.", "Up to 10 eV, the mean ε₂, smoothed, has peaks of 4.2 at 3.0 eV, 5.4 at 4.6 eV, 3.6 at 6.4 eV and 4.9 at 7.8 eV.", "Sunlight (AM1.5G) offers 3.5 mA/cm² above the band gap of 2.75 eV, of which a film 500 nm thick on a mirror, with no reflection at its front, absorbs 2.8. With only the radiative loss of a perfect absorber with that gap, a film's efficiency would be 6.2%.", "The remaining notes are on the crystal's structure and ground state.", "Without a U, the gap in r²SCAN of a compound with moments on an open d shell can be several times too narrow.", "The ground state leaves out spin–orbit coupling, which is strong on Ru, and can change or remove the moments, and with them the order and any gap."]}, "run_times": {"this_property": ["HSE06 single point with band energies (21 atoms, 36 k-points, bands at 4 k-points, spin-polarised): 2.0 min on 16 vCPUs (AMD EPYC).", "r²SCAN single point with independent-particle optics, 2 runs (21 atoms, 128 k-points, spin-polarised): 76 s (1 k-point for the optics, 72 empty bands) and 27 min (108 empty bands) on 16 vCPUs (AMD EPYC).", "Together these used 8.1 vCPU-hours."]}}